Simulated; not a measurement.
{"formula": "NbFe2Ru", "space_group": "F-43m", "property": "orbital make-up of the electronic states", "method": {"name": "r²SCAN, with Löwdin's projections of the states", "program": "our DFT code", "known_error": "In our tests on 61 crystals, our DFT code and VASP agreed within 0.05 eV on a centre and 1 point on a share nine times in ten, but another choice of orbitals often changes a share by 10 to 60% of itself, and typically moves a centre by 0.1 eV, or by 0.3 for an early metal's d and 0.7 for a metal's p."}, "notes": ["Our DFT code projects the states on free atoms' orbitals, made orthogonal by Löwdin's method, and our own script averages over energy, so counts and shares are approximate.", "A shell's centre is the mean energy of the middle 80% of its filled states, over all its element's atoms, and its marks are the means around their 10% and 90% points. Its count includes its share of the bonds, so a formally empty shell has one too.", "Energies are from the Fermi level, and states are counted down to −12 eV, or −17 for Nb 4d. A shell may have gaps between its marks, so its centre is a mean and needn't be a level. Weight in a distant band can pull a mark far out, and the centre too.", "Densities of states are of both spins, and are converged to about 5%, except beside narrow peaks and in dips. Those at the Fermi level are averaged over about 0.1 eV, so beside a steep edge they take in its tail.", "The rest of the states lies in shells that aren't named, such as most elements' outer s, or in no orbital, as between the atoms. Most metals' empty p shells aren't projected on, so their neighbours' counts and shares take in part of that weight.", "The remaining notes are on the crystal's structure and ground state.", "r²SCAN puts the magnetic metals Cr, Fe and Co too low in energy beside many of their compounds, so one that has been made can seem unstable, most of all where that element is among its competing phases.", "r²SCAN can give a metal moments that are too large, or that the real one lacks, and can choose the wrong order."], "values": {"filled_shells": {"Nb 4d": {"electrons_per_atom": 4.2, "centre_eV": -3.13, "lower_mark_eV": -5.2, "upper_mark_eV": -1.0}, "Fe 3d": {"electrons_per_atom": 6.7, "centre_eV": -2.78, "lower_mark_eV": -4.8, "upper_mark_eV": -0.9}, "Ru 4d": {"electrons_per_atom": 7.4, "centre_eV": -3.06, "lower_mark_eV": -5.0, "upper_mark_eV": -1.2}}, "states_at_the_fermi_level_per_eV_per_atom": 0.36, "mean_states_per_eV_per_atom_in_ranges_from_the_fermi_level": {"−1.5 to 0 eV": 0.98, "−0.3 to 0 eV": 0.35, "0 to 0.3 eV": 0.5, "0 to 1.5 eV": 1.02}, "shares_at_the_fermi_level_percent": {"Fe 3d": 31, "Nb 4d": 31, "Ru 4d": 17, "the rest": 21}, "states_at_the_fermi_level_per_eV_per_atom_of_its_element": {"Nb 4d": 0.44, "Fe 3d": 0.22, "Ru 4d": 0.25}}, "structure": {"cell": {"a": 6.048}, "sites": [["Nb", "4a", 0, 0, 0], ["Fe", "4b", 0.5, 0.5, 0.5], ["Fe", "4c", 0.25, 0.25, 0.25], ["Ru", "4d", 0.75, 0.75, 0.75]], "relaxed_in": "r²SCAN", "starting_structure": "a calculated one from the Open Quantum Materials Database"}, "ground_state": {"method": "r²SCAN", "program": "our DFT code", "energy_above_hull_meV_per_atom": 69, "magnetic_order": "ferromagnetic"}, "notes_on_the_results": {"notes": ["Within 1.5 eV of the Fermi level the density of states, per eV and atom and averaged over about 0.1 eV, is highest (1.73) at −1.20 eV. Within 1.5 eV of the Fermi level it is lowest (0.31) at −0.05 eV."]}, "run_times": {"this_property": ["Our DFT code, r²SCAN single point with density of states (4 atoms, 10×10×10 k-mesh, 19×19×19 k-mesh for the density of states, spin-polarised): 48 s on 4 vCPUs (AMD EPYC)."]}}